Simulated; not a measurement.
{"formula": "MnRh3Zn2", "space_group": "Cmmm", "property": "altermagnetism and spin splitting", "method": {"name": "r²SCAN", "program": "dft", "known_error": "Its classing of a given order agreed with a second analysis for all 137 antiferromagnets in our tests, so it is as sure as the calculated order and structure."}, "notes": ["The remaining notes are on the crystal's structure and ground state.", "r²SCAN can give a metal moments that are too large, or that the real one lacks, and can choose the wrong order."], "structure": {"cell": {"a": 4.253, "b": 12.746, "c": 5.949}, "sites": [["Mn", "4i", 0, 0.1659, 0], ["Rh", "4k", 0, 0, 0.2505], ["Rh", "8n", 0, 0.3329, 0.2511], ["Zn", "2b", 0.5, 0, 0], ["Zn", "2c", 0.5, 0, 0.5], ["Zn", "4j", 0, 0.1667, 0.5]], "relaxed_in": "r²SCAN", "starting_structure": "a calculated one from the Alexandria database"}, "values": {"is_altermagnet": false, "largest_spin_moment_within_a_sphere_μB": 3.69}, "ground_state": {"method": "r²SCAN", "program": "dft", "energy_above_hull_meV_per_atom": 0, "magnetic_order": "antiferromagnetic"}, "notes_on_the_results": {"notes": ["In the calculated order, spins are parallel out to 3.02 Å, and opposed in all of the Mn–Mn pairs at 4.23 Å and in none at 4.25 Å. The real crystal's pattern can be another.", "It isn't an altermagnet, since a translation takes one spin's atoms to the other's, which makes the two spins' bands the same at every k-point. None of the orders that were searched is one."]}}